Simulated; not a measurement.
{"formula": "YScRh", "space_group": "P2_1/m", "property": "optical response and colour of a metal", "method": {"name": "r²SCAN", "program": "dft", "known_error": "In our tests on 21 metals, its reflectance near 633 nm missed the measured one by 4 percentage points in the median, but by 19 to 28 in copper, TiN and AuAl₂, and in an earlier test by 38 in VN."}, "notes": ["The spectrum is that of independent particles, without local fields or spin–orbit coupling. The free electrons' damping isn't calculated, but taken as 0.1 eV. The transitions between bands are smeared by 0.1 eV, and their lifetimes, which would smooth peaks and dips, are left out.", "A reflectance is a flat surface's at normal incidence, and the colour is that of its mirror reflection in daylight. They and ε are means over polarisations. The film is free-standing and has that mean ε, and the sunlight is AM1.5G. The sphere is far smaller than the wavelength, and a value for a range is a mean over photon energy. The dip is the lowest clear local minimum from 390 to 750 nm, and its place is only rough.", "The lowest plasmon is taken as the first energy at which ε₁ rises through zero with an ε₂ under 2, or under 5 if that zero is sharp. The strongest peak of energy loss can lie far higher. Over 8 eV ε₁ often grazes zero, so the plasmon can be many eV wide, and another zero could have counted. Its energy hasn't been tested against measurement."], "caution": "The crystal's structure or ground state is in some doubt; see the notes after the results.", "values": {"unscreened_plasma_energy_of_free_electrons_eV": 2.91, "least_unscreened_plasma_energy_over_polarisations_eV": 2.46, "polarisation_of_plasmon_and_onset": "in the direction in which the crystal conducts best", "lowest_plasmon_eV": 11.35, "interband_onset_eV": null, "reflectance_percent": {"450 nm": 47, "550 nm": 41, "633 nm": 50, "650 nm": 53}, "permittivity_at_633_nm": {"ε1": -1.8, "ε2": 14}, "dip_in_reflectance": {"wavelength_nm": 570, "reflectance_percent": 41}, "interband_ε2": {"0.5 eV": 55, "0.75 eV": 25, "1 eV": 22, "1.25 eV": 26, "1.5 eV": 25, "2 eV": 13, "3 eV": 13, "5 eV": 6.9}, "plasmonic_quality_−ε1/ε2_at_633_nm": 0.13, "colour_CIELAB": {"L*": 72, "a*": 5, "b*": -4, "C*": 6}, "sunlight_absorbed_by_an_opaque_piece_percent": 48, "daylight_through_a_10_nm_film_percent": 33, "width_of_hyperbolic_range_eV": 0.0, "absorption_of_a_small_sphere_in_water_um2_per_um3": {"400 to 700 nm": 16, "700 to 1350 nm": 6.0}, "mean_interband_ε2_from_800_to_2500_nm": 27}, "structure": {"cell": {"a": 4.691, "b": 4.095, "c": 7.062, "beta": 91.32}, "sites": [["Y", "2e", 0.2371, 0.25, 0.368], ["Sc", "2e", 0.75, 0.25, 0.0067], ["Rh", "2e", 0.2077, 0.25, 0.7676]], "relaxed_in": "r²SCAN", "starting_structure": "a calculated one from the Alexandria database"}, "ground_state": {"method": "r²SCAN", "program": "dft", "energy_above_hull_meV_per_atom": 74, "magnetic_order": "none"}, "notes_on_the_results": {"notes": ["The free electrons' plasma energy is 2.91 eV (3.3 nearly perpendicular to the bc plane, 2.9 at 7° from c and 2.5 along b). The plasmon is given for light polarised in the direction in which the crystal conducts best. That polarisation's ε₁ first rises through zero at 1.00 eV, but with an ε₂ of 15 that is too damped to count as a plasmon. The lowest zero that is sharp, or has little loss, is the plasmon at 11.35 eV.", "Up to 8 eV, the mean ε₂ of the transitions between bands has local peaks of 27 at 1.4 eV and 15 at 2.6 eV. For light polarised in the direction in which the crystal conducts best, the ε₂ of the transitions between bands is already over 1 at 0.3 eV, the lowest energy that is looked at, so no onset is given. A clear window, in which it stays under 1 just above the plasmon, is looked for only where the plasmon lies under 5 eV.", "At 633 nm, depending on the polarisation, the reflectance runs from 47 to 55%, a contrast of 7 points by the unrounded values.", "Between 0.5 and 5 eV, a small sphere of it in water absorbs with its most prominent peak at 2.04 eV, where its cross-section for each volume is 17 μm² per μm³ and ε is 0.57 + 9.3i for the polarisation that absorbs most. By 5 eV that cross-section has risen further, to 78. The sphere's plasmon needs ε₁ near −3.5 and a small ε₂.", "From 3.41 eV to 4.02 eV, ε₁ is negative for one polarisation and positive for another, and that is the widest of several such stretches. But to count as hyperbolic it has to be larger in size than ε₂ in both, and no such range is 0.05 eV wide. Within that stretch it comes nearest at 3.88 eV, where ε is −4.5 + 13i nearly perpendicular to the ab plane and 0.77 + 10i at 6° from a.", "The remaining notes are on the crystal's structure and ground state.", "The crystal lies 74 meV per atom above another structure of this formula, one built by analogy with a form of TbRhSb, in space group Pnma."]}, "run_times": {"this_property": ["r²SCAN single point with independent-particle optics (6 atoms, 432 k-points, 216-point k-mesh for the optics, 109 bands, k·p interpolation between the k-points): 2.6 min on 4 vCPUs (Intel Xeon)."]}}